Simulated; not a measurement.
{"formula": "BiAuS2", "space_group": "P1", "property": "Bader charges", "method": {"name": "r²SCAN+rVV10, with Bader's analysis of the density", "program": "our DFT code", "known_error": "In our tests on over 100 crystals, our DFT code's and VASP's mean charges of an element differed by 0.01 e in the median, and by about 0.3 e at most, in perchlorates, where our DFT code's match a calculation with all the electrons."}, "notes": ["Sites are numbered by element in the order of the structure's list, and are given only where an element's atoms differ by 0.05 e or more.", "A Bader charge is not an oxidation state: in a salt it's usually smaller, and in an alloy it also counts how the atoms share the space.", "Our own script averages the atoms' charges, and gives any maximum of the density on a bond between two like atoms of a non-metal or metalloid to those atoms.", "The values leave out spin–orbit coupling.", "The remaining notes are on the crystal's structure and ground state.", "The ground state's two gaps alone don't show whether spin–orbit coupling has inverted the bands.", "Without spin–orbit coupling, the gap in r²SCAN+rVV10 of a compound of Pb, Bi or Po can be far wider than the real one, as it is in PbTe and Bi₂Te₃.", "With spin–orbit coupling a gap in r²SCAN+rVV10 is usually too narrow, unless the bands are inverted, so it needn't be nearer the real one than the gap without."], "caution": "The crystal's structure or ground state is in some doubt; see the notes after the results.", "structure": {"cell": {"a": 4.075, "b": 6.488, "c": 8.155, "alpha": 81.27, "beta": 76.55, "gamma": 88.7}, "sites": [["Bi", "1a", 0, 0, 0], ["Bi", "1a", 0.2358, 0.8245, 0.4938], ["Au", "1a", 0.4454, 0.6381, 0.832], ["Au", "1a", 0.8789, 0.5238, 0.1476], ["S", "1a", 0.399, 0.0976, 0.2182], ["S", "1a", 0.6474, 0.9846, 0.7462], ["S", "1a", 0.7786, 0.5762, 0.4246], ["S", "1a", 0.9816, 0.4106, 0.8818]], "relaxed_in": "r²SCAN+rVV10", "starting_structure": "a calculated one from the Alexandria database"}, "values": {"mean_charges_e": {"Bi": 1.31, "Au": 0.09, "S": -0.7}, "charges_of_unlike_sites_e": {"S1": -0.86, "S2": -0.76, "S3": -0.66, "S4": -0.52}, "mean_basin_volumes_Å3": {"Bi": 23.3, "Au": 24.1, "S": 27.8}}, "ground_state": {"method": "r²SCAN+rVV10", "program": "our DFT code", "energy_above_hull_meV_per_atom": 99, "magnetic_order": "none"}, "notes_on_the_results": {"notes": ["The remaining notes are on the crystal's structure and ground state.", "Another structure of this formula, one built by analogy with a form of AgBiS₂, in space group P3_221, lies 43 meV per atom below the crystal."]}, "run_times": {"this_property": ["Our DFT code, r²SCAN+rVV10 single point with Bader charges (8 atoms, 192 k-points): 10 s on 16 vCPUs (AMD EPYC)."]}}